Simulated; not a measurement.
{"formula": "Rh5Pt3", "space_group": "Cmmm", "property": "plasma frequency and Fermi velocity", "method": {"name": "r²SCAN", "program": "The DFT code and BoltzTraP2 26.3.1", "known_error": "In our tests on 28 metals, its plasma frequencies missed the measured ones by 13% in the median and were mostly too high, most of all in the magnets Fe and FeSn, at 1.7 and 2.6 times the measured."}, "caution": "Some of these results are doubtful; see the notes after them.", "values": {"plasma_frequency_eV": null, "rms_fermi_velocity_1e5_m_per_s": null, "resistivity_times_mean_free_path_1e-16_ohm_m2": null}, "structure": {"cell": {"a": 7.709, "b": 7.705, "c": 3.852}, "sites": [["Rh", "2a", 0, 0, 0], ["Rh", "4e", 0.25, 0.25, 0], ["Rh", "4j", 0, 0.248, 0.5], ["Pt", "2b", 0.5, 0, 0], ["Pt", "4h", 0.2468, 0, 0.5]], "relaxed_in": "r²SCAN", "starting_structure": "a calculated one from the Alexandria database"}, "ground_state": {"method": "r²SCAN", "program": "dft", "energy_above_hull_meV_per_atom": 7, "magnetic_order": "none"}, "notes_on_the_results": {"notes": ["The sums over the Fermi surface are at 300 K, without spin–orbit coupling. The plasma frequency is Drude's, unscreened. All electrons are taken to have one mean free path λ, which isn't calculated. Correlations that make electrons heavier are left out. The figures below failed a check, so they are only a guide, and aren't given as values.", "The plasma frequency is 7.71 eV along b, 7.64 along a and 7.09 along c, with a root mean square of 7.48. The root-mean-square velocity is 4.45 × 10⁵ m/s. On their own k-mesh, these sums have 1.54 states per eV and atom at the Fermi level.", "The resistivity times λ is 4.10 × 10⁻¹⁶ Ω m² along b, 4.12 along a and 4.66 along c, with a harmonic mean of 4.28.", "These figures aren't quite converged: between the two densest k-meshes that were used, the lowest, the middle and the highest plasma frequency differ by 0.30, 0.28 and 0.26 eV, and their root mean square by 4%.", "These figures fail our check of the slopes at some points, where the interpolated ones are about 6% too shallow."]}, "run_times": {"this_property": ["r²SCAN single point with band energies (8 atoms, 350 k-points, bands at 124 k-points): 30 s on 4 vCPUs (Intel Xeon).", "r²SCAN single point with band energies, 30 runs (8 atoms, 350 k-points): from 12 s (bands at 961 k-points) to 35 s (bands at 962 k-points) on 16 vCPUs, summing to 11 min.", "BoltzTraP2, band interpolation and Boltzmann transport, 4 runs (8 atoms, 13 bands): from 9 s (124 irreducible k-points) to 27 s (1,884 irreducible k-points) on 4 vCPUs (AMD EPYC), summing to 58 s.", "BoltzTraP2, band interpolation and Boltzmann transport, 2 runs (8 atoms, 13 bands): 96 s (5,219 irreducible k-points) and 14 min (14,424 irreducible k-points) on 32 vCPUs.", "Together these used 11 vCPU-hours."]}}